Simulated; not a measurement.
{"formula": "Rb2LiInP2", "space_group": "Ibam", "property": "effective masses", "method": {"name": "r²SCAN+rVV10 without spin–orbit coupling or phonons, as the bare bands' conductivity masses, averaged over each edge's carriers at 300 K", "program": "The DFT code and BoltzTraP2 26.3.1", "known_error": "In our tests against HSE06 with spin–orbit coupling, r²SCAN's mean masses were 8% off for the electrons of 12 semiconductors and 13% off for the holes of nine, which were mostly too light."}, "notes": ["A carrier's mass is the harmonic mean over directions.", "The distance to the next band is the least at one k-point, among the states within 0.1 eV of the edge.", "Coordinates of k are in the reciprocal axes of the conventional cell.", "The remaining notes are on the crystal's structure and ground state.", "The gap in r²SCAN+rVV10 is typically 20 to 30% too narrow, by our tests."], "structure": {"cell": {"a": 6.359, "b": 15.534, "c": 6.466}, "sites": [["Rb", "8j", 0.2317, 0.176, 0], ["Li", "4a", 0, 0, 0.25], ["In", "4b", 0.5, 0, 0.25], ["P", "8j", 0.237, 0.409, 0]], "relaxed_in": "r²SCAN+rVV10", "starting_structure": "a calculated one, made by putting other elements into a structure from the Materials Project or the Crystallography Open Database and relaxing it with the learned potential PET-OMat"}, "values": {"electron_mass_mₑ": 0.23, "electron_masses_by_direction_mₑ": {"along c": 0.22, "along b": 0.24, "along a": 0.24}, "electron_density_of_states_mass_mₑ": 0.22, "effective_density_of_conduction_states_at_300_K_per_cm3": 2.6e+18, "conduction_bottom_at": "Γ", "distance_to_the_next_conduction_band_eV": 0.04, "hole_mass_mₑ": 0.91, "hole_masses_by_direction_mₑ": {"along a": 0.52, "along c": 0.83, "along b": 5.2}, "hole_density_of_states_mass_mₑ": 1.2, "effective_density_of_valence_states_at_300_K_per_cm3": 3.2e+19, "valence_top_at": "zone-boundary point k = (0, 1, 0)", "distance_to_the_next_valence_band_eV": 0.12}, "ground_state": {"method": "r²SCAN+rVV10", "program": "dft", "energy_above_hull_meV_per_atom": 0, "magnetic_order": "none"}, "run_times": {"this_property": ["r²SCAN+rVV10 single point with band energies, 6 runs (12 atoms, 32 k-points): from 5 s (bands at 34 k-points) to 15 s (bands at 320 k-points) on 16 vCPUs (AMD EPYC), summing to 74 s.", "BoltzTraP2, band interpolation and Boltzmann transport (12 atoms, 5 bands, 706 irreducible k-points): 15 s on 4 vCPUs (AMD EPYC).", "Together these used 21 vCPU-minutes."]}}